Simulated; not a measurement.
{"formula": "BaAs2", "space_group": "Pc", "property": "surface energy and band edges", "of": {"face": "(0 1 1)", "terminations": ["As, with Ba at 0.34 Å beneath it as cut", "As, with As at 0.46 Å beneath it as cut"]}, "method": {"name": "r²SCAN+rVV10 on a slab, with HSE06 for the band edges that are marked so", "program": "dft", "known_error": "In our tests on ten faces, ionisation energies were on average 0.4 eV off in HSE06 and 0.8 in r²SCAN, and up to 1.1 and 1.7 too low (MgO), and seven faces' affinities 0.3 and 0.4 eV off on average, and up to 0.9 and 1.2; the surface energy is untested."}, "notes": ["The band edges given are the crystal's own.", "Broken As–As bonds may be left dangling, and a face that rebonds can have a far lower energy and other band edges.", "The surface stress is rough: in our test on one face of a metal, it went from 0.8 to 1.9 N/m with the mesh and the thickness.", "The cut isn't flat, but goes round some atoms.", "The slab's two sides differ, so its energy and stress are their means, and any pair of numbers is in the order of the terminations.", "The slab is bare and stoichiometric. A learned potential (PET-OMat) chose its cut and starting positions, from which r²SCAN+rVV10 relaxed it, with its middle held. A reconstruction may have been missed."], "caution": "Some of these results are doubtful; see the notes after them.", "values": {"mean_surface_energy_J_per_m2": 0.65, "ionisation_energy_eV": [3.79, 3.65], "electron_affinity_eV": [3.27, 3.13], "ionisation_energy_hse06_eV": [3.96, 3.75], "electron_affinity_hse06_eV": [3.14, 2.92], "work_function_eV": [3.57, 3.43], "mean_tensile_surface_stress_averaged_over_directions_N_per_m": 0.5, "outer_atoms_move_out_from_slab_middle_A": [{"As": -0.05}, {"As": -0.39}]}, "structure": {"cell": {"a": 6.58, "b": 12.606, "c": 8.099, "beta": 127.96}, "sites": [["Ba", "2a", 0, 0.0771, 0], ["Ba", "2a", 0.2791, 0.2741, 0.5697], ["Ba", "2a", 0.5516, 0.4163, 0.2027], ["As", "2a", 0.1051, 0.4885, 0.2394], ["As", "2a", 0.4305, 0.0777, 0.9055], ["As", "2a", 0.5727, 0.1083, 0.4622], ["As", "2a", 0.7189, 0.155, 0.2526], ["As", "2a", 0.8529, 0.3439, 1.0026], ["As", "2a", 0.898, 0.3467, 0.7138]], "relaxed_in": "r²SCAN+rVV10", "starting_structure": "a measured one from the Crystallography Open Database", "slab": {"atoms": 54, "thickness_A": 17.1, "surface_cell": {"a": 6.58, "b": 14.22, "gamma": 83.5}}}, "ground_state": {"method": "r²SCAN+rVV10", "program": "dft", "energy_above_hull_meV_per_atom": 0, "magnetic_order": "none"}, "notes_on_the_results": {"notes": ["The slab has no gap, because its faces have states of their own or charge passes between them. Moments or a larger reconstruction could open a gap and lower the energy.", "HSE06 was run on a mesh that is coarse for a slab with no gap, so its band edges are less sure.", "The cut breaks 16.1 Ba–As (3.25 to 3.76 Å) and 2.2 As–As (2.42 to 2.43 Å) bonds per nm², besides 2.2 Ba–As (3.93 to 3.95 Å) contacts, for the two new faces together.", "Another cut of this face gives 0.65 J/m², as the mean of its two sides.", "The remaining notes are on the crystal's structure and ground state.", "At its size, the gap in r²SCAN+rVV10 is typically 20 to 40% too narrow, by our tests, and can be under half the real one."]}, "run_times": {"this_property": ["The learned potential PET-OMat, first guess at the structure, which DFT may not use (18 atoms): 10 s on 4 vCPUs (AMD EPYC).", "The learned potential PET-OMat, screening and relaxations of candidate slabs, 3 runs (at most 128 atoms): from 2.0 min (1 face) to 9.0 min (16 faces) on 16 vCPUs (AMD EPYC), summing to 13 min.", "r²SCAN+rVV10 single point, 28 runs: from 15 s (36 atoms, 4 k-points, cell with vacuum) to 3.7 min (54 atoms, 45 k-points, cell with vacuum) on 16 vCPUs (AMD EPYC), summing to 47 min.", "r²SCAN+rVV10 single point (18 atoms, 75 k-points): 65 s on 4 vCPUs (Intel Xeon 6975P-C).", "r²SCAN+rVV10 single point (18 atoms, 486 k-points): 6 s on one H100 GPU.", "r²SCAN+rVV10 single point, 3 runs: from 83 s (18 atoms, 495 k-points) to 88 s (36 atoms, 36 k-points, cell with vacuum) on 16 vCPUs (AMD EPYC), summing to 4.3 min.", "r²SCAN+rVV10 relaxation in a fixed cell, 11 runs (cell with vacuum): from 45 s (36 atoms, 8 k-points, 6 steps) to 4.1 min (54 atoms, 18 k-points, 9 steps) on 16 vCPUs (AMD EPYC), summing to 23 min.", "r²SCAN+rVV10 single point with band energies, 3 runs: from 12 s (18 atoms, 40 k-points, bands at 1 k-point) to 5.1 min (72 atoms, 12 k-points, bands at 17 k-points, cell with vacuum) on 16 vCPUs (AMD EPYC), summing to 8.2 min.", "r²SCAN+rVV10 single point with band energies (18 atoms, 32 k-points, bands at 1 k-point): 38 s on 4 vCPUs (Intel Xeon).", "HSE06 single point with band energies (18 atoms, 32 k-points, bands at 5 k-points): 65 s on 32 vCPUs (AMD EPYC).", "HSE06 single point, 5 runs (36 atoms, cell with vacuum): from 99 s (4 k-points) to 6.1 min (8 k-points) on 16 vCPUs (AMD EPYC), summing to 20 min.", "r²SCAN+rVV10 relaxation in a fixed cell, 2 runs (36 atoms, cell with vacuum): 88 s (8 k-points, 8 steps) and 1.7 min (18 k-points, 5 steps) on 16 vCPUs (AMD EPYC).", "Together these used 32 vCPU-hours and 6 s of an H100.", "These runs were for 6 cuts of its faces together."]}}